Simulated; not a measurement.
{"formula": "Ac2ZrP2N6", "space_group": "R-3m", "property": "Bader charges", "method": {"name": "r²SCAN, with Bader's analysis of the density", "program": "our DFT code", "known_error": "In our tests on over 100 crystals, our DFT code's and VASP's mean charges of an element differed by 0.01 e in the median, and by about 0.3 e at most, in perchlorates, where our DFT code's match a calculation with all the electrons."}, "notes": ["A Bader charge is not an oxidation state: in a salt it's usually smaller, and in an alloy it also counts how the atoms share the space.", "Our own script averages the atoms' charges, and gives any maximum of the density on a bond between two like atoms of a non-metal or metalloid to those atoms.", "The values leave out spin–orbit coupling.", "The remaining notes are on the crystal's structure and ground state.", "The gap in r²SCAN is typically 20 to 30% too narrow, by our tests."], "values": {"mean_charges_e": {"Ac": 2.15, "Zr": 2.51, "P": 2.77, "N": -2.06}, "mean_basin_volumes_Å3": {"Ac": 22.3, "Zr": 10.1, "P": 5.3, "N": 15.0}}, "structure": {"cell": {"a": 5.706, "c": 16.549}, "sites": [["Ac", "6c", 0, 0, 0.2331], ["Zr", "3a", 0, 0, 0], ["P", "6c", 0, 0, 0.4366], ["N", "18h", 0.1587, 0.8413, 0.5877]], "relaxed_in": "r²SCAN", "starting_structure": "a calculated one from the Alexandria database"}, "ground_state": {"method": "r²SCAN", "program": "our DFT code", "energy_above_hull_meV_per_atom": 0, "magnetic_order": "none"}, "run_times": {"this_property": ["Our DFT code, r²SCAN single point with Bader charges (11 atoms, 320 k-points): 35 s on 4 vCPUs (Intel Xeon)."]}}